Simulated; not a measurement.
{"formula": "WNi4Ru", "space_group": "Cmmm", "property": "optical response and colour of a metal", "method": {"name": "r²SCAN", "program": "dft", "known_error": "In our tests on 21 metals, its reflectance near 633 nm missed the measured one by 4 percentage points in the median, but by 19 to 28 in copper, TiN and AuAl₂, and in an earlier test by 38 in VN."}, "notes": ["The spectrum is that of independent particles, without local fields or spin–orbit coupling. The free electrons' damping isn't calculated, but taken as 0.1 eV. The transitions between bands are smeared by 0.1 eV, and their lifetimes, which would smooth peaks and dips, are left out.", "A reflectance is a flat surface's at normal incidence, and the colour is that of its mirror reflection in daylight. They and ε are means over polarisations. The film is free-standing and has that mean ε, and the sunlight is AM1.5G. The sphere is far smaller than the wavelength, and a value for a range is a mean over photon energy.", "The lowest plasmon is taken as the first energy at which ε₁ rises through zero with an ε₂ under 2, or under 5 if that zero is sharp. The strongest peak of energy loss can lie far higher. Over 8 eV ε₁ often grazes zero, so the plasmon can be many eV wide, and another zero could have counted. Its energy hasn't been tested against measurement."], "values": {"unscreened_plasma_energy_of_free_electrons_eV": 4.47, "least_unscreened_plasma_energy_over_polarisations_eV": 4.13, "polarisation_of_plasmon_and_onset": "along a", "lowest_plasmon_eV": 12.94, "interband_onset_eV": null, "reflectance_percent": {"450 nm": 65, "550 nm": 64, "633 nm": 67, "650 nm": 68}, "permittivity_at_633_nm": {"ε1": -9.5, "ε2": 32}, "interband_ε2": {"0.5 eV": 93, "0.75 eV": 69, "1 eV": 67, "1.25 eV": 62, "1.5 eV": 53, "2 eV": 31, "3 eV": 23, "5 eV": 8.0}, "plasmonic_quality_−ε1/ε2_at_633_nm": 0.3, "colour_CIELAB": {"L*": 84, "a*": 1, "b*": 0, "C*": 1}, "sunlight_absorbed_by_an_opaque_piece_percent": 31, "daylight_through_a_10_nm_film_percent": 13, "width_of_hyperbolic_range_eV": 0.0, "absorption_of_a_small_sphere_in_water_um2_per_um3": {"400 to 700 nm": 9.0, "700 to 1350 nm": 2.6}, "mean_interband_ε2_from_800_to_2500_nm": 66}, "structure": {"cell": {"a": 3.67, "b": 10.516, "c": 3.675}, "sites": [["W", "2a", 0, 0, 0], ["Ni", "4i", 0, 0.3308, 0], ["Ni", "4j", 0, 0.1711, 0.5], ["Ru", "2c", 0.5, 0, 0.5]], "relaxed_in": "r²SCAN", "starting_structure": "a calculated one from the Alexandria database"}, "ground_state": {"method": "r²SCAN", "program": "dft", "energy_above_hull_meV_per_atom": 63, "magnetic_order": "none"}, "notes_on_the_results": {"notes": ["The free electrons' plasma energy is 4.47 eV (4.8 along a, 4.4 along b and 4.1 along c). The plasmon is given for light polarised along a, where the crystal conducts best. That polarisation's ε₁ first rises through zero at 0.85 eV, but with an ε₂ of 57 that is too damped to count as a plasmon. The lowest zero that is sharp, or has little loss, is the plasmon at 12.94 eV.", "For light polarised along a, the ε₂ of the transitions between bands is already over 1 at 0.3 eV, the lowest energy that is looked at, so no onset is given. A clear window, in which it stays under 1 just above the plasmon, is looked for only where the plasmon lies under 5 eV.", "At 633 nm, depending on the polarisation, it reflects 66% along a, 64% along b and 70% along c, a contrast of 6 points.", "The absorption of a small sphere of it in water has no strong, clear peak between 0.5 and 5 eV, but rises to 56 μm² per μm³ by 5 eV. The sphere's plasmon needs ε₁ near −3.5 and a small ε₂.", "From 0.62 eV to 1.24 eV, ε₁ is negative for one polarisation and positive for another. But to count as hyperbolic it has to be larger in size than ε₂ in both, and no such range is 0.05 eV wide. Within that stretch it comes nearest at 1.00 eV, where ε is 10 + 61i along a, −11 + 69i along b and 5.2 + 78i along c."]}, "run_times": {"this_property": ["r²SCAN single point with independent-particle optics (6 atoms, 768 k-points, 107 bands, k·p interpolation between the k-points): 1.9 min on 4 vCPUs (AMD EPYC)."]}}